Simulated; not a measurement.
{"formula": "Ca3(AsO4)2", "space_group": "C2/m", "property": "elastic stiffness", "method": {"name": "r²SCAN, from the stresses under small strains with the atoms relaxed, at 0 K", "program": "dft", "known_error": "In our tests of r²SCAN on semiconductors and insulators without moments, the bulk modulus was typically 6% from the measured one (167 crystals), and the shear modulus 4%, mostly too high (57)."}, "notes": ["The remaining notes are on the crystal's structure and ground state.", "The gap in r²SCAN is typically 20 to 30% too narrow, by our tests."], "caution": "Some of these results are doubtful; see the notes after them.", "structure": {"cell": {"a": 9.881, "b": 6.742, "c": 5.748, "beta": 113.12}, "sites": [["Ca", "2a", 0, 0, 0], ["Ca", "4h", 0, 0.2731, 0.5], ["As", "4i", 0.3154, 0, 0.8696], ["O", "4i", 0.1254, 0, 0.7336], ["O", "4i", 0.3602, 0, 0.1852], ["O", "8j", 0.1302, 0.292, 0.2328]], "relaxed_in": "r²SCAN", "starting_structure": "a calculated one from the Alexandria database"}, "values": {"bulk_modulus_GPa": null, "shear_modulus_GPa": null, "young_modulus_GPa": null, "poisson_ratio": null, "elastically_stable": null, "elastic_constants_GPa": null, "density_g_per_cm3": 3.75}, "measured": ["Measured on Ca3(AsO4)2 (phase not stated): density 3.62 g/cm³ (298 K, amorphous powder).", "Measured on Ca3(AsO4)2 (R3c): density 3.62 g/cm³ (293 K)."], "ground_state": {"method": "r²SCAN", "program": "dft", "energy_above_hull_meV_per_atom": 54, "magnetic_order": "none"}, "notes_on_the_results": {"notes": ["A strain of about 1% moves atoms by up to 0.42 Å, and that cell ends about 5 meV per atom below the relaxed crystal. So the crystal is unstable, or only a small barrier keeps it from a lower structure, and there are no reliable elastic constants. Atoms of the site Ca2, counting that element's sites in the structure's order, move furthest, one of them roughly along a, under the strain ε₅ = −1.5%, ε₆ = +1.5% (x along a and y in the plane of a and b).", "A linear fit to the stresses all the same gives, in GPa, C₁₁ = 154, C₁₂ = 61.9, C₁₃ = 71.9, C₂₂ = 126, C₂₃ = 61.5, C₃₃ = 171, C₄₄ = 9.4, C₅₅ = 43.6, C₆₆ = 7.2, C₁₅ = −19.7, C₂₅ = −1.3, C₃₅ = 5.7, C₄₆ = 42.3 (atoms relaxed under strains of about 1%, x along a and y in the plane of a and b). By those the crystal would be mechanically unstable, but such a fit can't show that it is. These numbers may be far off, and don't count as results.", "That fit includes the lower structure's stress, so its numbers aren't this crystal's.", "The remaining notes are on the crystal's structure and ground state.", "The crystal lies 54 meV per atom above another structure of this formula, one from the Materials Project in space group R3."]}, "run_times": {"this_property": ["r²SCAN relaxation in a fixed cell for the elastic constants, 8 runs (13 atoms, 5×5×5 k-mesh): from 5 s (4 steps) to 38 s (8 steps) on 16 vCPUs, summing to 2.4 min."]}}